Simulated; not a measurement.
{"formula": "Ca2Pd5Au4", "space_group": "Fmmm", "property": "band gap", "method": {"name": "HSE06, without phonons or spin–orbit coupling", "program": "dft", "known_error": "In our tests HSE06 closed several narrow gaps, of up to 0.3 eV, and an optical one of 0.75 eV. A zero can also be false where the real crystal has a lower symmetry."}, "values": {"band_gap_eV": 0.0, "band_gap_with_spin_orbit_eV": null}, "structure": {"cell": {"a": 5.463, "b": 9.123, "c": 17.69}, "sites": [["Ca", "8i", 0, 0, 0.374], ["Pd", "4a", 0, 0, 0], ["Pd", "8e", 0.25, 0.25, 0], ["Pd", "8f", 0.25, 0.25, 0.25], ["Au", "16m", 0, 0.1629, 0.1282]], "relaxed_in": "r²SCAN", "starting_structure": "a calculated one from the Alexandria database"}, "ground_state": {"method": "r²SCAN", "program": "dft", "energy_above_hull_meV_per_atom": 96, "band_gap_eV": 0.0, "band_gap_with_spin_orbit_eV": 0.0, "magnetic_order": "none"}, "notes_on_the_results": {"notes": ["HSE06 with spin–orbit coupling wasn't run, since so plain a metal would have no gap with it either."]}, "run_times": {"this_property": ["HSE06 single point with band energies (11 atoms, 75 k-points, bands at 12 k-points): 47 s on 16 vCPUs (Intel Xeon)."]}}